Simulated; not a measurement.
{"formula": "K2Pu2SnS6", "space_group": "C2/m", "property": "magnetic ground state among collinear orders", "method": {"name": "r²SCAN+rVV10", "program": "dft", "known_error": "On compounds of Ce, Yb and the actinides in our tests, it told rightly whether a magnet has a net moment or is an antiferromagnet in 29 of 41, and gave moments to 30 of 43 that have no magnetic order."}, "notes": ["The moments are spins alone, and a site's is that within a sphere whose radius is about 0.4 of its atom's shortest bond.", "A label such as S1 counts that element's sites, in the structure's order.", "The values with spin–orbit coupling rest on a further run, with no atom moved and the spins started along c. All the others leave it out. A small change in an actinide's spin doesn't show that the coupling matters little.", "A partly filled 5f shell has several states in r²SCAN, and a calculation can end in one that is up to 0.1 eV per atom above the lowest, with another gap and another ranking of the magnetic orders.", "The moments on plutonium are the spins alone, without the orbital moment, which opposes the spin and is usually as large or larger. The real moments on plutonium, and their order, may be quite different, or they may vanish. With five 5f electrons plutonium's real moment is about 1 μB at most, and with six it is zero, so a larger spin here doesn't mean a larger real moment.", "r²SCAN puts the filled 5f levels of plutonium too high and the empty ones too low, so the real gap may be much wider than r²SCAN's.", "With spin–orbit coupling a gap in r²SCAN+rVV10 is usually too narrow, so it needn't be nearer the real one than the gap without."], "caution": "Some of these results are doubtful; see the notes after them.", "structure": {"cell": {"a": 7.013, "b": 11.909, "c": 7.728, "beta": 107.59}, "sites": [["K", "4g", 0, 0.1705, 0], ["Pu", "4h", 0, 0.3333, 0.5], ["Sn", "2c", 0, 0, 0.5], ["S", "4i", 0.2396, 0, 0.3051], ["S", "8j", 0.2246, 0.1581, 0.6982]], "relaxed_in": "r²SCAN+rVV10", "starting_structure": "a calculated one from the Alexandria database"}, "values": {"magnetic_order": "ferromagnetic", "kind_of_order_is_decided_in_this_method": false, "net_moment_μB_per_formula_unit": 10.0, "magnetisation_T": 0.38, "site_moments_μB": {"Pu": 4.7, "Sn": 0.04, "S1": -0.04, "S2": -0.04}, "with_spin_orbit": {"sizes_of_spin_moments_μB": {"Pu": 4.52}, "net_spin_moment_μB_per_formula_unit": 9.71}, "without_it_on_the_same_k_points": {"sizes_of_spin_moments_μB": {"Pu": 4.7}, "net_spin_moment_μB_per_formula_unit": 10.0}, "list_of_orders": [{"order": "parallel spins", "energy_meV_per_magnetic_atom": 0}, {"order": "spins opposed in none of the Pu–Pu pairs at 3.97 Å, none at 4.03 Å and all at 7.72 Å", "energy_meV_per_magnetic_atom": 0.1}, {"order": "spins opposed in half of the Pu–Pu pairs at 3.97 Å, 1/4 at 4.03 Å and 1/4 at 7.72 Å", "energy_meV_per_magnetic_atom": 4.7}, {"order": "spins opposed in none of the Pu–Pu pairs at 3.97 Å, all at 4.03 Å and none at 7.72 Å", "energy_meV_per_magnetic_atom": 7.2}, {"order": "spins opposed in all of the Pu–Pu pairs at 3.97 Å, none at 4.03 Å and none at 7.72 Å", "energy_meV_per_magnetic_atom": 7.8}]}, "ground_state": {"method": "r²SCAN+rVV10", "program": "dft", "energy_above_hull_meV_per_atom": 58}, "notes_on_the_results": {"notes": ["By their coarse meshes of k-points, the list's energies can be several meV off.", "The magnetic order is undecided, since the lowest states are too close to rank with confidence. One of them has opposed spins and no net moment, and the values are for another.", "This is the lowest state found from 20 collinear starts. The list's distances and energies, per Pu, are from rougher runs with fewer k-points, on one structure close to the final one. With the two compared states relaxed and with the full k-points, the best other state lies 0.1 meV per Pu higher. The list leaves out further states, from +14.8 up."]}}